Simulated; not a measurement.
{"formula": "AlVO4", "space_group": "C222_1", "property": "surface energy and band edges", "of": {"face": "(1 0 0)", "termination": "Al, with 2 O at 1.00 Å beneath it as cut"}, "method": {"name": "r²SCAN on a slab, with HSE06 for the band edges that are marked so", "program": "dft", "known_error": "In our tests on ten faces, ionisation energies were on average 0.4 eV off in HSE06 and 0.8 in r²SCAN, and up to 1.1 and 1.7 too low (MgO), and seven faces' affinities 0.3 and 0.4 eV off on average, and up to 0.9 and 1.2; the surface energy is untested."}, "notes": ["The band edges are the crystal's own, and leave out the face's states in the gap.", "The cut isn't flat, but goes round some atoms.", "The cut breaks 6.4 Al–O (1.75 Å) bonds per nm², for the two new faces together.", "The slab is bare and stoichiometric. A learned potential (PET-OMat) chose its cut and starting positions, from which r²SCAN relaxed it, with its middle held. A reconstruction may have been missed.", "The remaining notes are on the crystal's structure and ground state.", "In our tests on thirteen oxides of pentavalent V, the gap in r²SCAN was from 13% narrower than the measured one to 30% wider, and more often wider."], "caution": "Some of these results are doubtful; see the notes after them.", "values": {"surface_energy_J_per_m2": 1.15, "ionisation_energy_eV": 8.41, "electron_affinity_eV": 4.64, "ionisation_energy_hse06_eV": 9.18, "electron_affinity_hse06_eV": 4.23, "gap_at_face_eV": 2.77, "filled_surface_states_above_valence_top_eV": 0.37, "empty_surface_states_below_conduction_bottom_eV": 0.63, "tensile_surface_stress_averaged_over_directions_N_per_m": 0.4, "outer_atoms_move_out_from_slab_middle_A": {"Al": -1.87}}, "structure": {"cell": {"a": 7.933, "b": 7.932, "c": 7.922}, "sites": [["Al", "4a", 0.2389, 0, 0], ["V", "4b", 0, 0.2611, 0.25], ["O", "8c", 0.1115, 0.1377, 0.1153], ["O", "8c", 0.1344, 0.3848, 0.3618]], "relaxed_in": "r²SCAN", "starting_structure": "a calculated one from the Alexandria database", "slab": {"atoms": 120, "thickness_A": 19.8, "surface_cell": {"a": 7.93, "b": 15.84, "gamma": 90.0}}}, "ground_state": {"method": "r²SCAN", "program": "dft", "energy_above_hull_meV_per_atom": 40, "magnetic_order": "none"}, "notes_on_the_results": {"notes": ["Relaxing forms new Al–O bonds of 1.77 Å in place of severed ones.", "It moves Al atoms by up to 2.5 Å, so the values are of a face that has rearranged, and may no longer end as it was cut.", "The surface stress isn't converged with thickness: a thinner slab gives 0.0 N/m.", "Another cut of this face, which the learned potential puts about as low or lower, wasn't calculated to the end or failed a check.", "The remaining notes are on the crystal's structure and ground state.", "The crystal lies 40 meV per atom above another structure of this formula, one from the Materials Project in space group P-1."]}, "run_times": {"this_property": ["The learned potential PET-OMat, first guess at the structure, which DFT may not use (12 atoms): 9 s on 4 vCPUs (Intel Xeon).", "The learned potential PET-OMat, screening and relaxations of candidate slabs, 4 runs (at most 128 atoms): from 2.2 min (1 face) to 15 min (12 faces) on 16 vCPUs (AMD EPYC), summing to 24 min.", "r²SCAN relaxation in a fixed cell, 6 runs (cell with vacuum): from 33 s (24 atoms, 9 k-points, 9 steps) to 3.5 min (120 atoms, 6 k-points, 12 steps) on 16 vCPUs, summing to 9.8 min.", "r²SCAN single point, 6 runs: from 15 s (12 atoms, 63 k-points) to 59 s (24 atoms, 12 k-points, cell with vacuum) on 4 vCPUs (Intel Xeon), summing to 3.4 min.", "r²SCAN single point, 12 runs: from 10 s (72 atoms, 2 k-points, cell with vacuum) to 13 min (72 atoms, 49 k-points, cell with vacuum) on 16 vCPUs, summing to 24 min.", "r²SCAN single point with band energies, 3 runs (cell with vacuum): from 49 s (36 atoms, 12 k-points, bands at 22 k-points) to 4.6 min (120 atoms, 6 k-points, bands at 14 k-points) on 16 vCPUs (Intel Xeon), summing to 7.1 min.", "r²SCAN single point with band energies (12 atoms, 32 k-points, bands at 1 k-point): 9 s on 4 vCPUs (Intel Xeon).", "HSE06 single point with band energies (12 atoms, 32 k-points, bands at 1 k-point): 13 s on 16 vCPUs (AMD EPYC).", "HSE06 single point, 2 runs (cell with vacuum): 27 s (24 atoms, 6 k-points) and 3.6 min (72 atoms, 2 k-points) on 16 vCPUs (Intel Xeon).", "Together these used 19 vCPU-hours.", "These runs were for 5 cuts of its faces together."]}}